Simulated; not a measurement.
{"formula": "ZnSbO2Cl", "space_group": "P2_1/m", "property": "effective masses", "method": {"name": "r²SCAN+rVV10 without spin–orbit coupling or phonons, as the bare bands' conductivity masses, averaged over each edge's carriers at 300 K", "program": "The DFT code and BoltzTraP2 26.3.1", "known_error": "In our tests against HSE06 with spin–orbit coupling, r²SCAN's mean masses were 8% off for the electrons of 12 semiconductors and 13% off for the holes of nine, which were mostly too light."}, "notes": ["The layers lie in the bc plane.", "By the lengths of its bonds it only just counts as layered, so the mass within its layers needn't be that of separate sheets.", "A carrier's mass is the harmonic mean over directions.", "The distance to the next band is the least at one k-point, among the states within 0.1 eV of the edge.", "Spin–orbit coupling on its heavy atoms can change the masses markedly.", "Coordinates of k are in the reciprocal axes of the conventional cell.", "The remaining notes are on the crystal's structure and ground state.", "The gap in r²SCAN+rVV10 is typically 20 to 30% too narrow, by our tests."], "values": {"electron_mass_mₑ": 0.67, "electron_masses_by_direction_mₑ": {"at 9° from [10−1]": 0.54, "along b": 0.68, "at 22° from [101]": 0.87}, "electron_mass_within_layers_mₑ": 0.64, "electron_density_of_states_mass_mₑ": 0.67, "effective_density_of_conduction_states_at_300_K_per_cm3": 1.4e+19, "conduction_bottom_at": "Γ", "distance_to_the_next_conduction_band_eV": 0.87, "hole_mass_mₑ": 1.1, "hole_masses_by_direction_mₑ": {"at 15° from c": 0.73, "along b": 0.97, "at 15° from the normal to the bc plane": 4.7}, "hole_mass_within_layers_mₑ": 0.86, "hole_density_of_states_mass_mₑ": 1.5, "effective_density_of_valence_states_at_300_K_per_cm3": 4.4e+19, "valence_top_at": "zone-boundary point k = (0.5, 0, 0.5)", "distance_to_the_next_valence_band_eV": 0.64}, "structure": {"cell": {"a": 5.726, "b": 3.95, "c": 7.18, "beta": 83.29}, "sites": [["Zn", "2e", 0.1276, 0.25, 0.1093], ["Sb", "2e", 0.2001, 0.25, 0.6034], ["O", "2e", 0.0052, 0.25, 0.8564], ["O", "2e", 0.9536, 0.25, 0.4031], ["Cl", "2e", 0.5005, 0.25, 0.182]], "relaxed_in": "r²SCAN+rVV10", "starting_structure": "a calculated one, made by putting other elements into a structure from the Materials Project or the Crystallography Open Database and relaxing it with the learned potential PET-OMat"}, "ground_state": {"method": "r²SCAN+rVV10", "program": "dft", "energy_above_hull_meV_per_atom": 14, "magnetic_order": "none"}, "run_times": {"this_property": ["r²SCAN+rVV10 single point with band energies, 5 runs (10 atoms, 60 k-points): from 5 s (bands at 88 k-points) to 10 s (bands at 292 k-points) on 16 vCPUs, summing to 37 s.", "BoltzTraP2, band interpolation and Boltzmann transport (10 atoms, 3 bands, 597 irreducible k-points): 6 s on 4 vCPUs (AMD EPYC).", "Together these used 10 vCPU-minutes."]}}